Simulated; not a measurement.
{"formula": "RuPt5", "space_group": "P4/mmm", "property": "orbital make-up of the electronic states", "method": {"name": "r²SCAN, with Löwdin's projections of the states", "program": "our DFT code", "known_error": "In our tests on 61 crystals, our DFT code and VASP agreed within 0.05 eV on a centre and 1 point on a share nine times in ten, but another choice of orbitals often changes a share by 10 to 60% of itself, and typically moves a centre by 0.1 eV, or by 0.3 for an early metal's d and 0.7 for a metal's p."}, "notes": ["Our DFT code projects the states on free atoms' orbitals, made orthogonal by Löwdin's method, and our own script averages over energy, so counts and shares are approximate.", "A shell's centre is the mean energy of the middle 80% of its filled states, over all its element's atoms, and its marks are the means around their 10% and 90% points. Its count includes its share of the bonds, so a formally empty shell has one too.", "Energies are from the Fermi level, and states are counted down to −12 eV. A shell may have gaps between its marks, so its centre is a mean and needn't be a level. Weight in a distant band can pull a mark far out, and the centre too.", "Densities of states are of both spins, and are converged to about 5%, except beside narrow peaks and in dips. Those at the Fermi level are averaged over about 0.1 eV, so beside a steep edge they take in its tail.", "The rest of the states lies in shells that aren't named, such as most elements' outer s, or in no orbital, as between the atoms. Most metals' empty p shells aren't projected on, so their neighbours' counts and shares take in part of that weight.", "These states are calculated without spin–orbit coupling, which would split Pt 5d."], "values": {"filled_shells": {"Ru 4d": {"electrons_per_atom": 7.1, "centre_eV": -3.17, "lower_mark_eV": -6.2, "upper_mark_eV": -0.6}, "Pt 5d": {"electrons_per_atom": 8.9, "centre_eV": -3.58, "lower_mark_eV": -6.3, "upper_mark_eV": -0.7}}, "states_at_the_fermi_level_per_eV_per_atom": 1.33, "mean_states_per_eV_per_atom_in_ranges_from_the_fermi_level": {"−1.5 to 0 eV": 1.18, "−0.3 to 0 eV": 1.44, "0 to 0.3 eV": 1.16, "0 to 1.5 eV": 0.75}, "shares_at_the_fermi_level_percent": {"Pt 5d": 77, "Ru 4d": 19, "the rest": 4}, "states_at_the_fermi_level_per_eV_per_atom_of_its_element": {"Ru 4d": 1.53, "Pt 5d": 1.22}}, "structure": {"cell": {"a": 2.754, "c": 11.849}, "sites": [["Ru", "1a", 0, 0, 0], ["Pt", "1d", 0.5, 0.5, 0.5], ["Pt", "2g", 0, 0, 0.3292], ["Pt", "2h", 0.5, 0.5, 0.1571]], "relaxed_in": "r²SCAN", "starting_structure": "a calculated one from the Alexandria database"}, "ground_state": {"method": "r²SCAN", "program": "our DFT code", "energy_above_hull_meV_per_atom": 6, "magnetic_order": "none"}, "notes_on_the_results": {"notes": ["Within 1.5 eV of the Fermi level the density of states, per eV and atom and averaged over about 0.1 eV, is highest (1.48) at −0.10 eV. Within 1.5 eV of the Fermi level it is lowest (0.29) at the upper end of that range."]}, "run_times": {"this_property": ["Our DFT code, r²SCAN single point with density of states (6 atoms, 507 k-points, 3,456-point k-mesh for the density of states): 35 s on 4 vCPUs (AMD EPYC)."]}}